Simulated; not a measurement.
{"material": "amorphous SiO₂/largely crystalline HfO₂ with an oxide layer of 50% La and 50% Sm", "family": "dipole layers between amorphous silica and largely crystalline hafnia", "design": {"dopant": "La", "codopant": "Sm", "share": 50}, "added_cations_1e14_per_cm2": {"La": 3.63, "Sm": 3.63}, "method": "Learned potentials made this structure. NEP89 quenched the two films, and PET-MAD relaxed them, and then, with every mass set to 25 u, melted the middle of the stack at 5000 K, held it at 3200 K for 4.5 ps, cooled it to 1400 K in 9 ps and then to 100 K, and relaxed it. r²SCAN in our DFT code at 500 eV (PAW, Γ point, dipole correction) then relaxed it for up to 12 steps, towards 0.12 eV/Å. Atoms tagged 0 stayed where the potentials put them, and those tagged 2 moved as one body. The undoped stacks' and crystalline oxides' values were calculated beforehand in our DFT code, with the same PAW files. A threshold shift is the vacuum step of a blank, which is the same stack with a layer of HfO₂, less this stack's. The learned potential is poor for open 4f shells, so it melted Y in place of Sm, and only the DFT relaxation tells the two apart. There Sm is trivalent, with its 4f electrons held in the core, so their levels are left out of the gap.", "check_against_measurements": "This method missed its check: for six elements, differences between mean shifts were 0.32 V off, where 0.25 was allowed and predicting no change gives 0.44. That supports a large change's direction, and not its size. The other quantities are unchecked. No measured shift was compared for Sm.", "limits": "There is no silicon channel, gate metal or fixed charge, and the layer was put at the interface by hand. The potentials have no explicit long-range electrostatics. PET-MAD's energies favour large dipoles more than r²SCAN's do, so it probably exaggerates differences between layers. The slab's free faces can set its gap. The melt's height is fixed by an assumed volume for each oxide, which the added thickness mostly repeats.", "note": "This is one small glass. Its step scatters from glass to glass by 0.6 to 1.2 V, depending on the layer, so only the mean of many is a prediction. A state's shares are as our DFT code divides it among the atoms, and another division would give other shares.", "caution": "Some of these results are doubtful; see the notes after them.", "zero_of_the_shifts": "The blank only adds HfO₂ to HfO₂, which should shift nothing, yet its vacuum step lies 0.26 ± 0.05 V from that of the stack with no layer, for an unknown cause. So the zero of these shifts is unsure by about that much, and those from the blank were mostly more negative than the measured ones.", "threshold_shift_of_all_cells_V": {"mean": -0.546, "standard_error": 0.072, "cells": 128, "mean_from_the_stack_with_no_layer": -0.282}, "r2SCAN": {"vacuum_step_hafnia_less_silica_eV": -1.947, "slab_gap_eV": 3.875, "highest_filled_state_shares": {"O": 0.93, "Si": 0.01, "Hf": 0.01, "Sm": 0.01, "La": 0.04}, "lowest_empty_state_shares": {"O": 0.4, "Si": 0.0, "Hf": 0.6, "Sm": 0.0, "La": 0.0}, "threshold_shift_V": 0.388, "largest_force_left_eV_per_angstrom": 0.094, "dopants": {"La": {"effective_coordination_number": 4.8, "oxygen_bond_angstrom": 2.4, "share_of_its_oxygens_on_Si": 0.56, "share_of_its_oxygens_on_Hf": 0.44}, "Sm": {"effective_coordination_number": 5.23, "oxygen_bond_angstrom": 2.326, "share_of_its_oxygens_on_Si": 0.59, "share_of_its_oxygens_on_Hf": 0.45}}, "Si_O_Si_bridges": 40, "oxygens_on_one_Si": 16, "O_O_bonds": 0}, "structure_from_the_learned_potentials": {"cell_angstrom": [10.5, 10.5, 29.0], "elements": "O O Si O O O O Si Si O O Si O O O Si O O Si Si Si O O Si O O O Si O O Si Si O O O O O Si Si O O O Si Si O O Si O O Si O O O O O O O O O Si O Si Si O O O O Si Si O O Si O Hf O Hf O Hf Hf O O Hf Hf O O O O Hf O O O O O O O Hf O Hf O Hf O Hf O O Hf O O Hf O O O Hf O Hf O O O O O Hf O O O Hf O O O O Hf Hf O Hf Hf Hf O O O Hf O O O O O Hf Sm O O La Sm O La O O La O O Sm La O Sm O O O O", "tags": "01110100010100111001001000001100110001001010111011101010000110101111011111221112112122221122211211111212211122222222111112111212122112122221122211111111111111111111", "positions_angstrom": [[2.293, 9.936, 6.993], [7.866, 2.82, 11.227], [7.701, 5.805, 13.774], [3.045, 5.483, 10.551], [10.026, 10.475, 7.198], [9.485, 7.357, 11.83], [7.614, 9.796, 5.889], [3.198, 8.731, 6.399], [0.568, 2.601, 8.466], [4.933, 0.506, 10.287], [9.346, 1.275, 5.101], [4.34, 0.373, 13.983], [1.461, 1.271, 8.474], [9.196, 4.045, 5.233], [5.488, 3.402, 12.358], [6.423, 6.133, 9.581], [7.317, 7.398, 13.602], [6.15, 9.936, 8.045], [1.002, 10.329, 7.893], [6.724, 3.934, 11.53], [3.392, 6.002, 7.275], [3.493, 7.612, 7.551], [7.46, 5.147, 12.326], [0.441, 7.893, 5.598], [5.853, 1.203, 6.083], [0.282, 7.858, 7.24], [1.754, 5.787, 7.341], [6.083, 5.442, 6.54], [7.91, 6.732, 9.955], [7.432, 0.062, 10.212], [0.398, 6.431, 8.05], [9.341, 2.633, 6.022], [6.287, 4.615, 10.107], [3.576, 2.845, 10.351], [2.081, 8.043, 5.326], [0.166, 2.857, 6.924], [4.703, 9.292, 5.917], [3.026, 4.187, 9.566], [6.062, 10.117, 6.428], [10.09, 9.16, 5.017], [3.791, 1.318, 12.643], [6.029, 2.026, 8.544], [3.793, 6.865, 11.066], [9.2, 10.286, 5.793], [0.993, 9.44, 9.302], [1.53, 3.78, 9.084], [1.795, 9.401, 10.729], [9.614, 5.577, 7.455], [1.02, 9.38, 12.151], [3.764, 1.348, 10.958], [9.789, 2.543, 9.446], [6.267, 6.156, 7.983], [4.021, 6.712, 12.639], [4.55, 5.86, 6.074], [2.399, 0.47, 10.833], [10.116, 6.56, 5.087], [7.469, 5.895, 5.767], [5.995, 3.833, 6.544], [8.076, 2.392, 7.002], [6.23, 0.539, 9.271], [2.887, 10.38, 14.673], [9.087, 5.544, 5.878], [9.442, 3.121, 10.932], [3.85, 4.76, 8.245], [2.902, 8.192, 10.685], [10.37, 2.457, 12.052], [5.273, 7.049, 10.309], [9.383, 6.318, 10.605], [6.465, 2.39, 7.026], [9.618, 4.752, 10.896], [0.153, 6.653, 9.604], [9.42, 0.038, 15.01], [6.291, 5.241, 20.245], [8.321, 0.273, 19.719], [4.636, 0.51, 21.973], [8.128, 1.772, 23.552], [2.033, 8.45, 17.263], [1.203, 5.287, 19.706], [3.11, 3.101, 18.067], [6.374, 2.923, 23.981], [7.766, 1.914, 18.566], [6.311, 8.723, 18.019], [9.874, 4.357, 22.45], [9.815, 1.652, 20.032], [4.635, 5.76, 21.968], [9.881, 0.481, 23.926], [1.124, 0.515, 21.969], [4.63, 7.019, 23.549], [3.058, 4.621, 20.299], [6.519, 5.225, 14.741], [9.884, 8.172, 23.979], [8.131, 8.488, 22.166], [4.633, 8.486, 22.161], [6.445, 10.07, 20.334], [3.992, 5.955, 15.435], [4.629, 1.772, 23.552], [9.828, 4.52, 20.295], [4.405, 6.357, 19.953], [4.783, 8.315, 19.391], [9.429, 3.112, 18.577], [5.17, 0.046, 17.915], [1.126, 1.772, 23.551], [10.013, 9.567, 20.295], [1.125, 3.239, 22.16], [1.127, 7.023, 23.546], [2.587, 9.756, 20.304], [1.981, 3.221, 14.007], [1.583, 0.013, 16.322], [6.384, 0.481, 23.924], [4.628, 3.234, 22.157], [2.877, 5.73, 23.912], [9.881, 9.609, 22.453], [8.124, 5.765, 21.969], [2.876, 4.353, 22.447], [8.125, 3.238, 22.162], [1.119, 5.763, 21.966], [2.401, 1.81, 16.806], [1.867, 4.913, 17.701], [5.867, 7.838, 16.363], [1.068, 8.524, 19.203], [1.24, 6.244, 15.319], [2.878, 8.17, 23.978], [3.348, 1.652, 19.512], [4.48, 10.422, 19.784], [10.344, 6.881, 19.264], [6.379, 5.73, 23.925], [9.122, 9.823, 13.564], [6.378, 8.171, 23.983], [2.637, 6.516, 16.735], [6.384, 9.605, 22.455], [8.136, 0.514, 21.971], [1.265, 1.156, 19.941], [8.213, 5.905, 19.824], [6.377, 4.356, 22.452], [10.34, 9.361, 15.776], [9.876, 2.924, 23.979], [2.878, 0.48, 23.92], [8.13, 7.02, 23.553], [2.877, 2.921, 23.977], [2.376, 7.037, 19.724], [1.168, 3.056, 19.149], [1.13, 8.489, 22.155], [9.874, 5.731, 23.922], [2.881, 9.605, 22.452], [6.435, 1.421, 16.759], [8.198, 4.683, 18.28], [4.962, 3.241, 17.203], [7.653, 9.15, 11.936], [1.339, 1.288, 12.999], [9.981, 3.192, 16.752], [0.091, 7.781, 13.829], [8.121, 0.72, 15.603], [4.262, 5.871, 18.077], [6.24, 5.366, 17.054], [7.279, 7.134, 18.648], [9.222, 5.599, 14.3], [5.214, 7.508, 14.289], [4.202, 3.762, 14.144], [7.961, 9.798, 18.051], [0.339, 4.196, 15.117], [0.977, 0.022, 18.316], [0.266, 1.052, 14.933], [5.251, 9.632, 13.504], [5.057, 1.475, 14.915]]}, "structure_after_r2SCAN": {"cell_angstrom": [10.5, 10.5, 29.0], "elements": "O O Si O O O O Si Si O O Si O O O Si O O Si Si Si O O Si O O O Si O O Si Si O O O O O Si Si O O O Si Si O O Si O O Si O O O O O O O O O Si O Si Si O O O O Si Si O O Si O Hf O Hf O Hf Hf O O Hf Hf O O O O Hf O O O O O O O Hf O Hf O Hf O Hf O O Hf O O Hf O O O Hf O Hf O O O O O Hf O O O Hf O O O O Hf Hf O Hf Hf Hf O O O Hf O O O O O Hf Sm O O La Sm O La O O La O O Sm La O Sm O O O O", "tags": "01110100010100111001001000001100110001001010111011101010000110101111011111221112112122221122211211111212211122222222111112111212122112122221122211111111111111111111", "positions_angstrom": [[2.293, 9.936, 6.993], [7.874, 2.886, 11.286], [7.703, 5.983, 13.714], [3.05, 5.408, 10.561], [10.026, 10.475, 7.198], [9.481, 7.476, 11.762], [7.614, 9.796, 5.889], [3.198, 8.731, 6.399], [0.568, 2.601, 8.466], [5.131, 0.507, 10.389], [9.346, 1.275, 5.101], [4.317, 0.593, 13.959], [1.461, 1.271, 8.474], [9.196, 4.045, 5.233], [5.469, 3.495, 12.3], [6.454, 6.152, 9.567], [7.416, 7.602, 13.547], [6.15, 9.936, 8.045], [1.002, 10.329, 7.893], [6.733, 4.017, 11.521], [3.392, 6.002, 7.275], [3.493, 7.612, 7.551], [7.395, 5.296, 12.29], [0.441, 7.893, 5.598], [5.853, 1.203, 6.083], [0.282, 7.858, 7.24], [1.754, 5.787, 7.341], [6.083, 5.442, 6.54], [7.912, 6.823, 9.896], [7.63, 0.151, 10.046], [0.398, 6.431, 8.05], [9.341, 2.633, 6.022], [6.376, 4.621, 10.049], [3.622, 2.782, 10.234], [2.081, 8.043, 5.326], [0.166, 2.857, 6.924], [4.703, 9.292, 5.917], [3.036, 4.147, 9.538], [6.062, 10.117, 6.428], [10.09, 9.16, 5.017], [3.776, 1.414, 12.571], [6.029, 2.026, 8.544], [3.797, 6.8, 11.031], [9.2, 10.286, 5.793], [0.987, 9.434, 9.296], [1.527, 3.772, 9.087], [1.871, 9.352, 10.671], [9.614, 5.577, 7.455], [1.149, 9.353, 12.116], [3.858, 1.326, 10.909], [9.768, 2.586, 9.428], [6.267, 6.156, 7.983], [3.984, 6.653, 12.61], [4.55, 5.86, 6.074], [2.559, 0.373, 10.714], [10.116, 6.56, 5.087], [7.469, 5.895, 5.767], [5.995, 3.833, 6.544], [8.076, 2.392, 7.002], [6.312, 0.558, 9.242], [2.873, 10.595, 14.67], [9.087, 5.544, 5.878], [9.42, 3.219, 10.893], [3.85, 4.76, 8.245], [2.926, 8.11, 10.587], [10.38, 2.625, 12.01], [5.274, 7.006, 10.306], [9.368, 6.414, 10.562], [6.465, 2.39, 7.026], [9.549, 4.842, 10.835], [0.172, 6.691, 9.595], [9.429, 0.326, 14.854], [6.126, 5.58, 20.126], [8.142, 0.566, 19.639], [4.463, 0.804, 21.881], [7.955, 2.066, 23.46], [1.903, 8.688, 17.177], [1.038, 5.563, 19.599], [2.999, 3.407, 18.012], [6.201, 3.217, 23.889], [7.557, 2.268, 18.658], [6.114, 9.009, 17.955], [9.701, 4.652, 22.358], [9.668, 1.904, 19.972], [4.462, 6.054, 21.876], [9.708, 0.776, 23.834], [0.951, 0.81, 21.876], [4.457, 7.314, 23.457], [2.887, 4.901, 20.216], [6.503, 5.5, 14.712], [9.71, 8.467, 23.887], [7.958, 8.782, 22.074], [4.46, 8.781, 22.068], [6.274, 10.328, 20.242], [3.928, 6.14, 15.407], [4.456, 2.066, 23.46], [9.67, 4.824, 20.232], [4.225, 6.652, 19.878], [4.6, 8.588, 19.315], [9.251, 3.399, 18.566], [4.939, 0.309, 17.83], [0.952, 2.067, 23.459], [9.823, 9.823, 20.182], [0.952, 3.534, 22.067], [0.954, 7.317, 23.454], [2.412, 10.046, 20.213], [2.012, 3.337, 13.883], [1.519, 0.298, 16.265], [6.211, 0.776, 23.832], [4.455, 3.528, 22.065], [2.704, 6.024, 23.819], [9.708, 9.904, 22.36], [7.95, 6.06, 21.877], [2.703, 4.647, 22.355], [7.952, 3.533, 22.069], [0.946, 6.057, 21.874], [2.25, 2.137, 16.753], [1.711, 5.178, 17.607], [5.664, 8.067, 16.351], [0.913, 8.791, 19.091], [1.197, 6.411, 15.202], [2.705, 8.464, 23.885], [3.185, 1.951, 19.454], [4.301, 10.707, 19.69], [10.19, 7.152, 19.14], [6.206, 6.024, 23.833], [9.313, 10.2, 13.344], [6.205, 8.466, 23.89], [2.532, 6.754, 16.634], [6.21, 9.9, 22.363], [7.963, 0.809, 21.878], [1.112, 1.44, 19.841], [8.076, 6.229, 19.734], [6.204, 4.651, 22.36], [10.289, 9.635, 15.649], [9.702, 3.218, 23.887], [2.705, 0.775, 23.827], [7.956, 7.314, 23.461], [2.704, 3.216, 23.885], [2.203, 7.322, 19.668], [0.99, 3.349, 19.075], [0.957, 8.784, 22.063], [9.701, 6.026, 23.829], [2.708, 9.9, 22.36], [6.439, 1.642, 16.692], [8.061, 5.002, 18.212], [4.838, 3.52, 17.17], [7.75, 9.381, 11.853], [1.332, 1.313, 12.869], [9.707, 3.307, 16.732], [0.034, 7.897, 13.806], [8.074, 0.957, 15.346], [4.078, 6.108, 18.031], [6.074, 5.606, 17.019], [7.212, 7.528, 18.603], [9.215, 5.723, 14.214], [5.205, 7.693, 14.192], [4.13, 4.033, 14.015], [7.663, 10.268, 17.873], [0.288, 4.199, 15.051], [0.844, 0.292, 18.222], [0.242, 1.378, 14.913], [5.244, 9.861, 13.5], [4.991, 1.737, 14.857]]}, "notes_on_the_results": {"known_limit": "Where our DFT code holds a lanthanide's 4f shell in the core, it uses pslibrary's PAW files with an added f projector. That projector was set by agreement with VASP, so a repeat in VASP isn't wholly independent. "}, "run_times": ["melt and quench of 2 cells with the learned potential PET-MAD, 64 runs (164 atoms): 2,513 to 6,662 s each on 4 vCPUs (AMD EPYC, Intel Xeon).", "r²SCAN relaxation in our DFT code, 128 runs (164 atoms): 166 to 1,082 s each on 16 vCPUs (AMD EPYC, Intel Xeon).", "HSE06 single point in our DFT code, 4 runs (164 atoms): 564 to 1,004 s each on 16 vCPUs (AMD EPYC, Intel Xeon)."]}